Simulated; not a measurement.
{"formula": "RuAsP", "space_group": "Pmn2_1", "property": "Seebeck coefficient against doping and temperature", "of": {"carriers": "holes"}, "method": {"name": "Boltzmann equation at a constant relaxation time, on r²SCAN's bands with spin–orbit coupling", "program": "The DFT code and BoltzTraP2 26.3.1", "known_error": "In our tests on 18 doped crystals with gaps under 1 eV in r²SCAN, it missed 76 measured coefficients by 24 μV/K in the median, and nine in ten by under 100."}, "notes": ["BoltzTraP2 interpolated the bands from 489 k-points that symmetry leaves distinct, and misses further points near the edges by about 4 meV.", "Each mass is that of one parabolic band with as many holes and the same conductivity or Seebeck coefficient. Those are of the holes alone, and count the undoped crystal's own among them.", "The values without an axis are for grains of all orientations side by side.", "While one sign of carrier conducts, the coefficient depends on how the relaxation time changes with energy, and not on its length. The second set of values has scattering in proportion to the density of states, which in doped crystals missed measurements by more, nearly always falling short, and sometimes had the wrong sign.", "Doping only moves the Fermi level in the static crystal's bands, which is crude at 10²¹ per cm³. Phonon drag and polarons are left out, and whether the crystal can be so doped or so heated isn't calculated."], "caution": "Some of these results are doubtful; see the notes after them.", "values": {"net_doping_per_cm3": [1e+18, 1e+19, 1e+20, 1e+21], "seebeck_coefficient_microvolt_per_K": {"300 K": [495, 305, 162, 87], "600 K": [546, 478, 296, 156], "900 K": [76, 326, 374, 205]}, "seebeck_coefficient_with_scattering_by_density_of_states_microvolt_per_K": {"300 K": [391, 200, 49, 5], "600 K": [422, 327, 145, 27], "900 K": [-47, 164, 222, 71]}, "seebeck_coefficient_by_axis_microvolt_per_K": {"a": {"300 K": [487, 296, 150, 80], "600 K": [523, 462, 282, 148], "900 K": [10, 276, 359, 194]}, "b": {"300 K": [497, 308, 165, 84], "600 K": [480, 472, 290, 142], "900 K": [-49, 226, 354, 184]}, "c": {"300 K": [503, 313, 170, 94], "600 K": [629, 496, 313, 172], "900 K": [313, 463, 399, 228]}}, "conductivity_over_relaxation_time_1e18_per_ohm_m_s": {"300 K": [0.068, 0.67, 6.1, 40], "600 K": [0.058, 0.47, 4.5, 35], "900 K": [0.44, 0.56, 3.3, 29]}, "conductivity_over_relaxation_time_by_axis_1e18_per_ohm_m_s": {"a": {"300 K": [0.075, 0.74, 6.4, 37], "600 K": [0.058, 0.47, 4.4, 31], "900 K": [0.45, 0.54, 3.1, 25]}, "b": {"300 K": [0.062, 0.61, 5.6, 38], "600 K": [0.056, 0.43, 4.1, 31], "900 K": [0.49, 0.54, 2.9, 24]}, "c": {"300 K": [0.067, 0.67, 6.2, 46], "600 K": [0.06, 0.51, 4.9, 41], "900 K": [0.39, 0.59, 4.0, 36]}}, "undoped_seebeck_coefficient_microvolt_per_K": {"300 K": 320, "600 K": 126, "900 K": 39}, "undoped_seebeck_coefficient_with_scattering_by_density_of_states_microvolt_per_K": {"300 K": 573, "600 K": 101, "900 K": -75}, "undoped_seebeck_coefficient_by_axis_microvolt_per_K": {"a": {"300 K": 365, "600 K": 88, "900 K": -27}, "b": {"300 K": -2, "600 K": -41, "900 K": -83}, "c": {"300 K": 738, "600 K": 414, "900 K": 283}}, "undoped_conductivity_over_relaxation_time_1e18_per_ohm_m_s": {"300 K": 3.3e-05, "600 K": 0.032, "900 K": 0.44}, "undoped_conductivity_over_relaxation_time_by_axis_1e18_per_ohm_m_s": {"a": {"300 K": 3.6e-05, "600 K": 0.033, "900 K": 0.45}, "b": {"300 K": 3.8e-05, "600 K": 0.037, "900 K": 0.49}, "c": {"300 K": 2.6e-05, "600 K": 0.026, "900 K": 0.37}}, "undoped_carriers_of_each_sign_per_cm3": {"300 K": 310000000000000.0, "600 K": 3.8e+17, "900 K": 6.5e+18}, "fermi_level_below_the_valence_band_top_eV": {"300 K": [-0.07, -0.01, 0.07, 0.19], "600 K": [-0.24, -0.12, 0.0, 0.15], "900 K": [-0.3, -0.26, -0.1, 0.1]}, "conductivity_mass_in_electron_masses": {"300 K": [0.41, 0.42, 0.46, 0.7], "600 K": [0.6, 0.6, 0.63, 0.81], "900 K": [0.83, 0.83, 0.85, 0.99]}, "seebeck_mass_in_electron_masses": {"300 K": [1.0, 1.1, 1.5, 3.1], "600 K": [2.1, 2.1, 2.3, 3.2], "900 K": [2.9, 2.9, 2.9, 3.4]}, "highest_power_factor_over_relaxation_time_1e10_W_per_m_K2_s": {"300 K": 30, "600 K": 84, "900 K": 120}, "doping_at_that_power_factor_per_cm3": {"300 K": 1e+21, "600 K": 1e+21, "900 K": 1e+21}, "seebeck_coefficient_at_that_power_factor_microvolt_per_K": {"300 K": 87, "600 K": 156, "900 K": 205}, "with_a_coefficient_of_at_least_100_microvolt_per_K": {"highest_power_factor_over_relaxation_time_1e10_W_per_m_K2_s": {"300 K": 28}, "doping_at_that_power_factor_per_cm3": {"300 K": 6e+20}, "seebeck_coefficient_at_that_power_factor_microvolt_per_K": {"300 K": 101}}, "gap_of_these_bands_eV": 0.58}, "structure": {"cell": {"a": 2.947, "b": 5.284, "c": 6.049}, "sites": [["Ru", "2a", 0, 0.2332, 0], ["As", "2a", 0, 0.4119, 0.3769], ["P", "2a", 0, 0.0772, 0.6367]], "relaxed_in": "r²SCAN", "starting_structure": "a calculated one from the Open Quantum Materials Database"}, "ground_state": {"method": "r²SCAN", "program": "dft", "energy_above_hull_meV_per_atom": 6, "magnetic_order": "none"}, "notes_on_the_results": {"notes": ["The undoped crystal's own electrons and holes change the coefficient by 10 μV/K or more up to 10¹⁸ per cm³ at 600 K and up to 10¹⁹ at 900 K, and the second set's often at heavier doping and lower temperature too. Those values hang on the gap, and on giving electrons and holes the same relaxation time. r²SCAN usually makes a gap too narrow. HSE06 gives these bands a gap of 0.98 eV.", "The bands have a gap of 0.58 eV, against a gap of 0.60 eV without spin–orbit coupling.", "Within 0.3 eV of their top, the valence bands have maxima at a point near k = (0.15, 0.5, 0.47) (2 valleys), at a point near k = (0.15, 0.5, 0.5) (2 valleys, 0.04 eV lower), at the zone-boundary point k = (0.5, 0, 0.5) (one valley, 0.07 eV lower), at a point near k = (0.18, 0, 0.48) (2 valleys, 0.11 eV lower) and further off at other points. Here k is in the reciprocal axes of the conventional cell. Valleys with a barrier of under 15 meV between them count as one.", "The undoped values hang on the gap, and the coefficient above all on the assumption that electrons and holes have the same relaxation time. At 900 K the two sets disagree even in its sign, so the bands alone don't settle it. At 300 K they hold only for a perfect crystal, since a real one's defects can outnumber so few carriers. At 300 K the coefficient can be tens of μV/K off, since the sums count no state over 18 kT from the Fermi level.", "The highest power factor is sought among the dopings of 10¹⁷ to 10²¹ per cm³ that give the coefficient the carriers' own sign, and leave the Fermi level within 0.5 eV of the gap. At 300, 600 and 900 K it is still rising at one of those limits. At 300 K its coefficient is under 100 μV/K in size, so the carriers' own conduction of heat would leave a poor thermoelectric.", "The remaining notes are on the crystal's structure and ground state.", "At its size, the gap in r²SCAN is typically 20 to 40% too narrow, by our tests, and can be under half the real one."]}, "run_times": {"this_property": ["r²SCAN+SOC single point with band energies, 3 runs (6 atoms, 200 k-points): from 12 s (bands at 84 k-points) to 24 s (bands at 297 k-points) on 16 vCPUs (AMD EPYC), summing to 56 s.", "BoltzTraP2, band interpolation and Boltzmann transport (6 atoms, 12 bands, 489 irreducible k-points): 9 s on 4 vCPUs (AMD EPYC).", "BoltzTraP2, band interpolation and search for valleys (6 atoms, 12 bands, 489 irreducible k-points): 6 s on 4 vCPUs (AMD EPYC).", "Together these used 16 vCPU-minutes."]}}